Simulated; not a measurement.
{"formula": "NiRh5Al4", "space_group": "P4/mmm", "property": "optical response and colour of a metal", "method": {"name": "r²SCAN", "program": "dft", "known_error": "In our tests on 21 metals, its reflectance near 633 nm missed the measured one by 4 percentage points in the median, but by 19 to 28 in copper, TiN and AuAl₂, and in an earlier test by 38 in VN."}, "notes": ["The spectrum is that of independent particles, without local fields or spin–orbit coupling. The free electrons' damping isn't calculated, but taken as 0.1 eV. The transitions between bands are smeared by 0.1 eV, and their lifetimes, which would smooth peaks and dips, are left out.", "A reflectance is a flat surface's at normal incidence, and the colour is that of its mirror reflection in daylight. They and ε are means over polarisations. The film is free-standing and has that mean ε, and the sunlight is AM1.5G. The sphere is far smaller than the wavelength, and a value for a range is a mean over photon energy.", "These are the figures of the magnetic order that is given, and can change much with that order. The plasma energy and colour can be far off if the moments are false.", "The lowest plasmon is taken as the first energy at which ε₁ rises through zero with an ε₂ under 2, or under 5 if that zero is sharp. The strongest peak of energy loss can lie far higher. Over 8 eV ε₁ often grazes zero, so the plasmon can be many eV wide, and another zero could have counted. Its energy hasn't been tested against measurement.", "The remaining notes are on the crystal's structure and ground state.", "r²SCAN can give a metal moments that are too large, or that the real one lacks, and can choose the wrong order."], "caution": "The crystal's structure or ground state is in some doubt; see the notes after the results.", "values": {"unscreened_plasma_energy_of_free_electrons_eV": 3.85, "least_unscreened_plasma_energy_over_polarisations_eV": 3.37, "polarisation_of_plasmon_and_onset": "across c", "lowest_plasmon_eV": 19.71, "interband_onset_eV": null, "reflectance_percent": {"450 nm": 54, "550 nm": 55, "633 nm": 57, "650 nm": 57}, "permittivity_at_633_nm": {"ε1": -0.28, "ε2": 24}, "interband_ε2": {"0.5 eV": 32, "0.75 eV": 25, "1 eV": 31, "1.25 eV": 28, "1.5 eV": 27, "2 eV": 23, "3 eV": 12, "5 eV": 4.9}, "plasmonic_quality_−ε1/ε2_at_633_nm": 0.01, "colour_CIELAB": {"L*": 79, "a*": 1, "b*": 2, "C*": 2}, "sunlight_absorbed_by_an_opaque_piece_percent": 44, "daylight_through_a_10_nm_film_percent": 21, "width_of_hyperbolic_range_eV": 0.0, "absorption_of_a_small_sphere_in_water_um2_per_um3": {"400 to 700 nm": 15, "700 to 1350 nm": 4.5}, "mean_interband_ε2_from_800_to_2500_nm": 28}, "structure": {"cell": {"a": 2.972, "c": 14.789}, "sites": [["Ni", "1a", 0, 0, 0], ["Rh", "1d", 0.5, 0.5, 0.5], ["Rh", "2h", 0.5, 0.5, 0.099], ["Rh", "2h", 0.5, 0.5, 0.2996], ["Al", "2g", 0, 0, 0.1945], ["Al", "2g", 0, 0, 0.3984]], "relaxed_in": "r²SCAN", "starting_structure": "a calculated one from the Alexandria database"}, "ground_state": {"method": "r²SCAN", "program": "dft", "energy_above_hull_meV_per_atom": 23, "magnetic_order": "ferromagnetic", "kind_of_order_is_decided_in_this_method": false}, "notes_on_the_results": {"notes": ["The free electrons' plasma energy is 3.85 eV (4.1 across c and 3.4 along c). The plasmon is given for light polarised across c, where the crystal conducts best. That polarisation's ε₁ first rises through zero at 0.78 eV, but with an ε₂ of 30 that is too damped to count as a plasmon. The lowest zero that is sharp, or has little loss, is the plasmon at 19.71 eV.", "Up to 8 eV, the mean ε₂ of the transitions between bands has local peaks of 31 at 1.0 eV and 7.9 at 6.5 eV. For light polarised across c, the ε₂ of the transitions between bands is already over 1 at 0.3 eV, the lowest energy that is looked at, so no onset is given. A clear window, in which it stays under 1 just above the plasmon, is looked for only where the plasmon lies under 5 eV.", "At 633 nm, by axis, ε is 1.9 + 26i across c and −4.7 + 21i along c. Depending on the polarisation, it reflects 56% across c and 59% along c, a contrast of 3 points.", "Between 0.5 and 5 eV, a small sphere of it in water absorbs with its most prominent peak at 4.80 eV, where its cross-section for each volume is 69 μm² per μm³ and ε is −0.37 + 5.2i for the polarisation that absorbs most. The sphere's plasmon needs ε₁ near −3.5 and a small ε₂.", "From 1.71 eV to 2.13 eV, ε₁ is negative for one polarisation and positive for another, and that is the widest of several such stretches. But to count as hyperbolic it has to be larger in size than ε₂ in both, and no such range is 0.05 eV wide. Within that stretch it comes nearest at 1.80 eV, where ε is 3.7 + 27i across c and −3.8 + 28i along c.", "The remaining notes are on the crystal's structure and ground state.", "The magnetic order is undecided, since the lowest states are too close to rank with confidence."]}, "run_times": {"this_property": ["r²SCAN single point with independent-particle optics (10 atoms, 784 k-points, 132 bands, k·p interpolation between the k-points, spin-polarised): 2.2 min on 16 vCPUs (AMD EPYC)."]}}